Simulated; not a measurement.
{"formula": "BaCuTeF", "space_group": "P4/nmm", "property": "an insulator's quasiparticle gap, with spin–orbit coupling", "method": {"name": "G₀W₀ with spin–orbit coupling, starting from the crystal as relaxed in r²SCAN", "program": "dft", "run_in": "G₀W₀ with spin–orbit coupling", "as_run": ["G₀W₀ from r²SCAN, by the DFT code, on the structure that r²SCAN relaxed in the DFT code, with the screening's full dependence on frequency and without phonons. Each band edge is then moved as spin–orbit coupling moves it in r²SCAN."], "by_quantity": ["band gap, least direct gap: G₀W₀ from r²SCAN, plus r²SCAN's shift by spin–orbit coupling"], "in_general": "One step of many-body perturbation theory corrects the band edges, usually r²SCAN's. With elements beyond Ni, each then moves as spin–orbit coupling moves it in r²SCAN. Excitons and phonons are left out. On 23 heavy-atom crystals it missed measured gaps by 0.2 eV on average and 0.9 at worst, mostly too wide. Beyond those, CsF's was 0.8 too narrow. Those tests extrapolated the basis, where this calculation takes the DFT code's correction for it, and their errors needn't hold where compact d or f levels form a band edge. The DFT code calculates the quasiparticle levels, and r²SCAN's with and without the coupling. Our own scripts extrapolate the first in k-points, apply the DFT code's correction for the incomplete basis, interpolate them onto the crystal's denser bands, and add the coupling's effect.", "caveats": ["No parameter was fitted to measurement, but r²SCAN is G₀W₀'s usual start here because it came nearest to measured gaps in tests, which may have included this crystal."]}, "notes": ["G₀W₀ from r²SCAN, by the DFT code, on the structure that r²SCAN relaxed in the DFT code, with the screening's full dependence on frequency and without phonons. Each band edge is then moved as spin–orbit coupling moves it in r²SCAN."], "caution": "Some of these results are doubtful; see the notes after them.", "structure": {"origin_choice": 2, "cell": {"a": 4.422, "c": 9.415}, "sites": [["Ba", "2c", 0.25, 0.25, 0.3433], ["Cu", "2a", 0.75, 0.25, 0], ["Te", "2c", 0.25, 0.25, 0.8401], ["F", "2b", 0.75, 0.25, 0.5]], "relaxed_in": "r²SCAN", "starting_structure": "a calculated one from the Materials Project"}, "values": {"band_gap_by_G₀W₀_plus_r²SCAN's_shift_by_spin–orbit_coupling_in_eV": 2.06, "least_direct_gap_by_G₀W₀_plus_r²SCAN's_shift_by_spin–orbit_coupling_in_eV": 2.06, "excess_of_the_least_direct_gap_over_the_band_gap_by_G₀W₀_plus_r²SCAN's_shift_by_spin–orbit_coupling_in_eV": 0}, "notes_on_the_results": {"notes": ["Band gap in G₀W₀, with spin–orbit coupling: 2.06 eV, direct, at Γ. Other k-points, in another valley or along a flat band, lie so near an edge in energy that whether the gap is direct is too close to tell. Taken at face value, the valence band is 0.02 eV lower at Z than at Γ. Without the coupling the band gap is 2.22 eV. The steps and the error that follow are of that gap.", "In r²SCAN, G₀W₀'s two edge states lie 1.23 eV apart. With bare exact exchange in place of r²SCAN's exchange and correlation they would lie 8.5 eV apart, so screening takes back 6.3 eV. The quasiparticles' weights Z are 0.75 at the top and 0.79 at the bottom.", "Convergence: 64 k-points, with the screening and the empty bands cut off at 100 eV, give an unconverged 1.84 eV between the final edge states. Extrapolating the mesh, from 32 and 64 points, changes that by −0.02 eV. The DFT code's own correction for the incomplete basis, taken from two further runs on that finer mesh, one without it and one with it and with the program's own choice of bands and screening cutoff, changes those states' separation by +0.39 eV. The numerical error is about ±0.25 eV, mostly from the basis. That error's share from the basis isn't measured for this crystal, but is taken as 40% of the correction, and at least 0.25 eV.", "The compact d levels of Cu converge very slowly with the basis in GW, so where they form a band edge, the gap rests on the DFT code's correction for that basis, and may be off by a few tenths of an eV."], "on_the_method": {"caveats": ["The compact d levels of Cu converge very slowly with the basis in GW, so where they form a band edge, the gap rests on the DFT code's correction for that basis, and may be off by a few tenths of an eV.", "The numerical error is about ±0.25 eV, mostly from the basis. That error's share from the basis isn't measured for this crystal, but is taken as 40% of the correction, and at least 0.25 eV."], "uncertainty_of_the_calculation": {"band gap": "0.25 eV"}}}, "run_times": {"this_calculation": ["G₀W₀@r²SCAN quasiparticle energies with their ground state (8 atoms, 32 k-points, 470 bands, 100 eV screening cutoff): 30 s on 4 vCPUs (AMD EPYC).", "G₀W₀@r²SCAN quasiparticle energies with their ground state (8 atoms, 64 k-points, 470 bands, 100 eV screening cutoff): 20 s on 16 vCPUs (AMD EPYC).", "G₀W₀@r²SCAN quasiparticle energies without the basis correction, with their ground state (8 atoms, 64 k-points, 470 bands, 100 eV screening cutoff): 1.7 min on 4 vCPUs (Intel Xeon).", "G₀W₀@r²SCAN quasiparticle energies with the basis correction, with their ground state (8 atoms, 64 k-points, 299 bands, 100 eV screening cutoff): 97 s on 4 vCPUs (Intel Xeon).", "r²SCAN single point with band energies (8 atoms, 75 k-points, bands at 11 k-points): 5 s on 4 vCPUs (AMD EPYC).", "r²SCAN+SOC single point with band energies (8 atoms, 75 k-points, with a search for the band edges over many further k-points): 6 s on 16 vCPUs (AMD EPYC).", "Together these used 22 vCPU-minutes."]}}